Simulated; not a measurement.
{"formula": "Fe3Si2O8", "space_group": "P2_1/c", "property": "surface energy and band edges", "of": {"face": "(0 0 1)", "termination": "Fe, with O at 0.46 Å beneath it as cut"}, "method": {"name": "r²SCAN+U (U = 2.5 eV on Fe) on a slab", "program": "dft"}, "notes": ["The cut breaks 21.4 Fe–O (2.02 to 2.19 Å) bonds per nm², for the two new faces together.", "In the slab, the orbitals that have a U started from the crystal's own filling. The free atoms were slightly shaken. The outer ions' other fillings weren't searched, and one may lie lower.", "The slab is bare and stoichiometric. A learned potential (PET-OMat) chose its cut and starting positions, from which r²SCAN+U relaxed it.", "The remaining notes are on the crystal's structure and ground state.", "In our tests on oxides, the gap in r²SCAN with a U missed measured ones by 0.5 eV on average, and was about as often too wide as too narrow.", "r²SCAN+U can choose the wrong magnetic order, or give one to a crystal that really has none."], "caution": "Some of these results are doubtful; see the notes after them.", "structure": {"cell": {"a": 5.808, "b": 4.834, "c": 10.199, "beta": 91.19}, "sites": [["Fe", "2a", 0, 0, 0], ["Fe", "4e", 0.2599, 0.0015, 0.7267], ["Si", "4e", 0.249, 0.5561, 0.9035], ["O", "4e", 0.0296, 0.7216, 0.8296], ["O", "4e", 0.2357, 0.2241, 0.8938], ["O", "4e", 0.2408, 0.6695, 0.0531], ["O", "4e", 0.4556, 0.695, 0.8183]], "relaxed_in": "r²SCAN+U (U = 2.5 eV on Fe)", "starting_structure": "a calculated one from the Materials Project", "slab": {"atoms": 26, "thickness_A": 10.2, "surface_cell": {"a": 4.83, "b": 5.81, "gamma": 90.0}}}, "values": {"surface_energy_J_per_m2": null, "ionisation_energy_eV": null, "electron_affinity_eV": null}, "ground_state": {"method": "r²SCAN+U", "program": "dft", "energy_above_hull_meV_per_atom": 44, "magnetic_order": "antiferromagnetic"}, "notes_on_the_results": {"notes": ["The slab, or the cell that it's set against, may not have kept the crystal's state of spins and orbitals. More than 3.5 Å below the face, neighbouring atoms move 1.3 Å against each other as the slab relaxes, so it may no longer be a piece of this crystal. So its figures are unreliable, and none is given as a value."], "on_the_method": {"known_error": "None applies, since it gives no value."}}, "run_times": {"this_property": ["The learned potential PET-OMat, first guess at the structure, which DFT may not use (26 atoms): 8 s on 4 vCPUs (Intel Xeon).", "The learned potential PET-OMat, screening and relaxations of candidate slabs, 4 runs: from 1.9 min (at most 96 atoms, 1 face) to 7.4 min (at most 96 atoms, 12 faces) on 16 vCPUs, summing to 16 min.", "r²SCAN+U relaxation in a fixed cell, 8 runs (spin-polarised): from 56 s (26 atoms, 50 k-points, 6 steps) to 6.0 min (78 atoms, 8 k-points, cell with vacuum, 6 steps) on 16 vCPUs (Intel Xeon), summing to 22 min.", "r²SCAN+U single point, 10 runs (spin-polarised): from 11 s (26 atoms, 50 k-points) to 3.6 min (104 atoms, 10 k-points, cell with vacuum) on 16 vCPUs, summing to 11 min.", "r²SCAN+U single point with band energies, 3 runs (spin-polarised): from 7 s (26 atoms, 30 k-points, bands at 1 k-point) to 6.5 min (104 atoms, 10 k-points, bands at 22 k-points, cell with vacuum) on 16 vCPUs, summing to 12 min.", "HSE06 single point with band energies (26 atoms, 30 k-points, bands at 3 k-points, spin-polarised): 2.3 min on 16 vCPUs (AMD EPYC).", "HSE06 single point (52 atoms, 6 k-points, spin-polarised, cell with vacuum): 2.7 h on 16 vCPUs (Intel Xeon).", "HSE06 single point, with its SCF unconverged, 2 runs (78 atoms, 6 k-points, spin-polarised, cell with vacuum): 15 to 26 min each on 32 vCPUs (Intel Xeon).", "Together these used 82 vCPU-hours.", "These runs were for 3 cuts of its faces together."]}}